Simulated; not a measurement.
{"material": "amorphous SiO₂/largely crystalline HfO₂ with an oxide layer of 50% Ce and 50% Mg", "family": "dipole layers between amorphous silica and largely crystalline hafnia", "design": {"dopant": "Ce", "codopant": "Mg", "share": 50}, "added_cations_1e14_per_cm2": {"Ce": 3.63, "Mg": 3.63}, "method": "Learned potentials made this structure. NEP89 quenched the two films, and PET-MAD relaxed them, and then, with every mass set to 25 u, melted the middle of the stack at 5000 K, held it at 3200 K for 4.5 ps, cooled it to 1400 K in 9 ps and then to 100 K, and relaxed it. r²SCAN at 500 eV (PAW, Γ point, dipole correction) then relaxed it for up to 12 steps, towards 0.12 eV/Å. Atoms tagged 0 stayed where the potentials put them, and those tagged 2 moved as one body. The undoped stacks' and crystalline oxides' values were calculated beforehand in the DFT code, with the same PAW files. A threshold shift is the vacuum step of a blank, which is the same stack with a layer of HfO₂, less this stack's.", "check_against_measurements": "This method missed its check: for six elements, differences between mean shifts were 0.32 V off, where 0.25 was allowed and predicting no change gives 0.44. That supports a large change's direction, and not its size. The other quantities are unchecked. No measured shift was compared for Ce.", "limits": "There is no silicon channel, gate metal or fixed charge, and the layer was put at the interface by hand. The potentials have no explicit long-range electrostatics. PET-MAD's energies favour large dipoles more than r²SCAN's do, so it probably exaggerates differences between layers. The slab's free faces can set its gap. The melt's height is fixed by an assumed volume for each oxide, which the added thickness mostly repeats.", "note": "This is one small glass. Its step scatters from glass to glass by 0.6 to 1.2 V, depending on the layer, so only the mean of many is a prediction. A state's shares are as the DFT code divides it among the atoms, and another division would give other shares.", "zero_of_the_shifts": "The blank only adds HfO₂ to HfO₂, which should shift nothing, yet its vacuum step lies 0.26 ± 0.05 V from that of the stack with no layer, for an unknown cause. So the zero of these shifts is unsure by about that much, and those from the blank were mostly more negative than the measured ones.", "threshold_shift_of_all_cells_V": {"mean": -0.422, "standard_error": 0.064, "cells": 125, "mean_from_the_stack_with_no_layer": -0.147}, "r2SCAN": {"vacuum_step_hafnia_less_silica_eV": -1.467, "slab_gap_eV": 1.694, "highest_filled_state_shares": {"O": 0.94, "Si": 0.01, "Hf": 0.04, "Mg": 0.01, "Ce": 0.01}, "lowest_empty_state_shares": {"O": 0.03, "Si": 0.0, "Hf": 0.0, "Mg": 0.0, "Ce": 0.96}, "threshold_shift_V": 0.499, "largest_force_left_eV_per_angstrom": 0.101, "dopants": {"Ce": {"effective_coordination_number": 4.84, "oxygen_bond_angstrom": 2.223, "share_of_its_oxygens_on_Si": 0.5, "share_of_its_oxygens_on_Hf": 0.44}, "Mg": {"effective_coordination_number": 4.79, "oxygen_bond_angstrom": 2.035, "share_of_its_oxygens_on_Si": 0.2, "share_of_its_oxygens_on_Hf": 0.75}}, "Si_O_Si_bridges": 40, "oxygens_on_one_Si": 16, "O_O_bonds": 0}, "structure_from_the_learned_potentials": {"cell_angstrom": [10.5, 10.5, 29.0], "elements": "O O O Si O O Si O O Si Si Si O O Si Si O Si O Si O Si Si Si O O Si O Si O O O Si Si O O Si O O Si O O Si O O O O O O O O O O Si O Si Si O O Si O O O O O O O O Si O O O O Hf Hf O O O O O O O O Hf Hf O O Hf O O O Hf O O O O Hf Hf O O O O Hf O Hf O O O Hf O Hf Hf O O O O O Hf Hf Hf O O O Hf Hf O O Hf O Hf O O O Hf O Hf O O O O Hf O Hf O O O Mg Ce Ce Mg O O Ce Mg O Ce O O O Mg O O O O", "tags": "01101111001111000100001000001101110101111011110100001100111001111000101021211221222121121211111111222211122221221211122112212211122222112112221111111111111111111111", "positions_angstrom": [[9.99, 1.163, 5.455], [6.248, 2.106, 10.178], [1.322, 2.058, 16.054], [6.334, 0.602, 7.245], [10.457, 8.435, 9.406], [8.532, 5.781, 12.142], [8.789, 4.199, 11.837], [1.102, 9.556, 11.565], [8.33, 4.993, 7.948], [7.31, 4.896, 9.212], [0.04, 1.654, 9.306], [3.661, 7.605, 9.357], [8.024, 8.226, 11.375], [0.909, 2.722, 10.154], [10.016, 8.405, 7.836], [2.273, 7.023, 7.065], [2.165, 5.665, 6.167], [7.443, 6.748, 11.453], [5.89, 4.426, 8.532], [10.462, 2.546, 6.244], [2.137, 4.033, 8.237], [7.879, 7.685, 6.022], [5.009, 2.853, 11.033], [8.198, 4.75, 6.331], [9.816, 9.944, 7.335], [5.176, 10.099, 6.693], [4.969, 8.501, 6.915], [7.59, 0.715, 6.227], [0.551, 9.184, 13.033], [7.077, 6.316, 9.935], [8.616, 7.689, 7.46], [1.29, 10.19, 14.079], [4.759, 5.936, 11.871], [8.009, 9.495, 12.343], [2.608, 6.528, 8.59], [8.166, 4.026, 10.321], [9.007, 10.452, 6.01], [6.516, 0.384, 15.847], [3.622, 2.811, 10.163], [7.417, 0.97, 9.953], [5.041, 2.139, 12.488], [3.49, 7.952, 6.471], [5.91, 9.17, 19.122], [6.894, 9.462, 13.52], [8.978, 1.428, 9.758], [2.953, 7.237, 17.914], [8.546, 9.016, 5.258], [10.361, 4.027, 12.247], [6.987, 0.029, 8.61], [0.841, 7.789, 7.115], [8.214, 6.169, 5.488], [1.482, 3.083, 5.884], [5.248, 4.467, 11.339], [1.692, 7.167, 16.854], [6.249, 7.796, 6.177], [5.566, 3.624, 7.133], [2.224, 3.666, 9.861], [6.112, 6.704, 12.37], [0.942, 0.321, 9.326], [2.477, 4.132, 6.652], [10.492, 2.224, 7.827], [8.112, 3.127, 12.846], [4.18, 6.886, 10.684], [2.676, 8.869, 9.64], [4.252, 9.078, 15.33], [5.664, 2.043, 7.445], [4.088, 3.887, 6.504], [4.992, 8.235, 8.504], [1.176, 9.382, 9.987], [6.736, 4.058, 6.084], [2.159, 4.873, 10.96], [9.41, 3.754, 5.901], [3.517, 0.366, 21.728], [0.871, 2.112, 18.135], [2.104, 5.623, 22.213], [2.152, 3.778, 14.132], [2.276, 9.216, 20.022], [8.725, 2.124, 23.692], [8.727, 9.12, 23.694], [7.518, 5.449, 20.121], [0.989, 0.373, 21.927], [6.24, 3.874, 21.928], [0.667, 9.124, 23.739], [6.168, 5.755, 17.501], [10.021, 0.372, 23.32], [9.91, 3.524, 17.771], [10.092, 2.012, 19.804], [2.105, 9.123, 22.213], [0.316, 6.715, 17.571], [8.726, 5.624, 23.695], [2.196, 6.278, 15.59], [8.947, 3.777, 19.549], [7.519, 2.286, 20.179], [8.9, 1.316, 14.812], [5.759, 7.676, 18.459], [7.308, 9.372, 19.914], [3.819, 7.175, 19.636], [8.882, 0.366, 19.575], [8.768, 7.367, 21.735], [3.475, 9.121, 23.686], [8.769, 0.368, 21.736], [0.666, 2.124, 23.74], [5.953, 1.987, 17.283], [5.966, 6.907, 15.785], [9.081, 6.945, 19.411], [6.241, 0.375, 21.927], [3.515, 3.87, 21.73], [0.987, 3.873, 21.925], [4.768, 7.373, 23.314], [6.521, 2.921, 15.543], [7.357, 9.124, 22.22], [2.103, 2.124, 22.212], [4.714, 9.06, 20.207], [5.914, 2.123, 23.741], [2.462, 5.68, 20.145], [4.736, 2.482, 19.1], [9.77, 8.935, 19.448], [4.768, 0.372, 23.313], [10.021, 3.872, 23.319], [3.011, 3.57, 15.962], [10.106, 5.403, 19.846], [0.99, 7.372, 21.926], [6.242, 7.374, 21.929], [3.259, 3.916, 19.546], [4.768, 3.873, 23.314], [5.915, 5.622, 23.742], [1.468, 8.787, 16.613], [8.635, 0.173, 16.389], [2.322, 0.465, 18.031], [7.355, 2.124, 22.219], [3.473, 2.121, 23.683], [3.475, 5.624, 23.684], [0.668, 5.622, 23.739], [10.02, 7.372, 23.319], [4.523, 4.826, 16.392], [6.295, 8.852, 15.32], [3.517, 7.369, 21.728], [7.717, 0.983, 17.987], [2.284, 2.114, 20.035], [8.766, 3.871, 21.736], [7.356, 5.624, 22.221], [5.915, 9.125, 23.741], [3.562, 0.333, 19.606], [8.172, 6.194, 17.714], [0.777, 7.585, 13.218], [9.463, 9.625, 13.025], [4.139, 6.434, 15.136], [1.507, 5.557, 12.968], [10.44, 2.794, 14.259], [6.142, 3.794, 19.85], [10.174, 0.376, 17.785], [10.081, 4.542, 15.04], [6.69, 1.804, 13.9], [9.737, 5.278, 16.809], [7.495, 0.233, 11.416], [2.687, 10.43, 15.738], [3.802, 5.975, 13.182], [5.27, 10.459, 18.309], [4.105, 1.909, 16.188], [0.961, 9.352, 18.49], [8.101, 8.836, 16.212], [4.844, 5.324, 19.237], [2.225, 3.725, 17.856], [6.833, 3.809, 17.989]]}, "structure_after_r2SCAN": {"cell_angstrom": [10.5, 10.5, 29.0], "elements": "O O O Si O O Si O O Si Si Si O O Si Si O Si O Si O Si Si Si O O Si O Si O O O Si Si O O Si O O Si O O Si O O O O O O O O O O Si O Si Si O O Si O O O O O O O O Si O O O O Hf Hf O O O O O O O O Hf Hf O O Hf O O O Hf O O O O Hf Hf O O O O Hf O Hf O O O Hf O Hf Hf O O O O O Hf Hf Hf O O O Hf Hf O O Hf O Hf O O O Hf O Hf O O O O Hf O Hf O O O Mg Ce Ce Mg O O Ce Mg O Ce O O O Mg O O O O", "tags": "01101111001111000100001000001101110101111011110100001100111001111000101021211221222121121211111111222211122221221211122112212211122222112112221111111111111111111111", "positions_angstrom": [[9.99, 1.163, 5.455], [6.196, 2.104, 10.18], [0.887, 1.723, 15.839], [6.334, 0.602, 7.245], [10.442, 8.404, 9.403], [8.241, 5.605, 12.28], [8.592, 4.072, 11.851], [1.144, 9.367, 11.544], [8.33, 4.993, 7.948], [7.31, 4.896, 9.212], [-0.01, 1.648, 9.305], [3.648, 7.618, 9.336], [7.973, 8.068, 11.381], [0.863, 2.709, 10.148], [10.016, 8.405, 7.836], [2.273, 7.023, 7.065], [2.165, 5.665, 6.167], [7.272, 6.646, 11.52], [5.89, 4.426, 8.532], [10.462, 2.546, 6.244], [2.137, 4.033, 8.237], [7.879, 7.685, 6.022], [4.91, 2.827, 10.972], [8.198, 4.75, 6.331], [9.816, 9.944, 7.335], [5.176, 10.099, 6.693], [4.969, 8.501, 6.915], [7.59, 0.715, 6.227], [0.398, 9.028, 12.926], [6.976, 6.261, 9.98], [8.616, 7.689, 7.46], [1.11, 10.04, 13.98], [4.574, 5.886, 11.864], [7.899, 9.405, 12.236], [2.608, 6.528, 8.59], [8.108, 3.98, 10.294], [9.007, 10.452, 6.01], [6.023, -0.024, 15.618], [3.559, 2.78, 10.073], [7.367, 0.978, 9.932], [4.822, 2.04, 12.382], [3.49, 7.952, 6.471], [5.28, 8.778, 18.88], [6.751, 9.334, 13.366], [8.932, 1.44, 9.775], [2.508, 6.895, 17.615], [8.546, 9.016, 5.258], [10.174, 3.918, 12.164], [6.987, 0.029, 8.61], [0.841, 7.789, 7.115], [8.214, 6.169, 5.488], [1.482, 3.083, 5.884], [5.13, 4.433, 11.339], [1.232, 6.823, 16.571], [6.249, 7.796, 6.177], [5.566, 3.624, 7.133], [2.168, 3.643, 9.831], [5.913, 6.692, 12.415], [0.874, 0.309, 9.388], [2.477, 4.132, 6.652], [10.492, 2.224, 7.827], [7.93, 2.907, 12.756], [4.09, 6.895, 10.686], [2.671, 8.905, 9.54], [3.889, 8.535, 15.101], [5.664, 2.043, 7.445], [4.088, 3.887, 6.504], [4.992, 8.235, 8.504], [1.169, 9.348, 9.959], [6.736, 4.058, 6.084], [2.084, 4.842, 10.925], [9.41, 3.754, 5.901], [2.813, -0.023, 21.47], [0.295, 1.745, 17.91], [1.4, 5.234, 21.955], [1.849, 3.457, 13.942], [1.598, 8.862, 19.761], [8.021, 1.736, 23.435], [8.023, 8.731, 23.436], [6.834, 5.117, 19.854], [0.285, -0.015, 21.67], [5.536, 3.486, 21.67], [-0.037, 8.735, 23.482], [5.702, 5.388, 17.338], [9.317, -0.016, 23.062], [9.341, 3.123, 17.513], [9.442, 1.633, 19.546], [1.401, 8.734, 21.955], [-0.112, 6.361, 17.304], [8.022, 5.236, 23.437], [1.776, 5.926, 15.323], [8.267, 3.358, 19.233], [6.84, 1.884, 19.937], [8.516, 1.034, 14.695], [5.223, 7.262, 18.273], [6.655, 9.021, 19.692], [3.228, 6.74, 19.406], [8.295, -0.054, 19.366], [8.064, 6.979, 21.478], [2.771, 8.732, 23.428], [8.065, -0.02, 21.479], [-0.038, 1.735, 23.483], [5.452, 1.592, 17.117], [5.643, 6.526, 15.63], [8.429, 6.534, 19.262], [5.537, -0.013, 21.67], [2.812, 3.481, 21.472], [0.284, 3.484, 21.667], [4.064, 6.984, 23.057], [6.09, 2.553, 15.436], [6.653, 8.735, 21.963], [1.399, 1.735, 21.955], [4.065, 8.663, 19.946], [5.21, 1.734, 23.483], [1.82, 5.307, 19.872], [4.129, 2.106, 18.852], [9.141, 8.529, 19.208], [4.064, -0.017, 23.055], [9.317, 3.484, 23.061], [2.569, 3.249, 15.791], [9.45, 4.981, 19.606], [0.286, 6.984, 21.669], [5.538, 6.986, 21.672], [2.648, 3.537, 19.318], [4.064, 3.484, 23.056], [5.211, 5.234, 23.484], [1.013, 8.433, 16.304], [8.132, -0.188, 16.182], [1.771, 0.085, 17.769], [6.651, 1.735, 21.962], [2.77, 1.732, 23.426], [2.771, 5.236, 23.427], [-0.036, 5.233, 23.482], [9.317, 6.983, 23.061], [4.06, 4.508, 16.248], [5.947, 8.438, 15.003], [2.814, 6.98, 21.47], [7.172, 0.564, 17.78], [1.631, 1.729, 19.764], [8.062, 3.483, 21.479], [6.652, 5.235, 21.964], [5.211, 8.736, 23.483], [2.93, -0.071, 19.376], [7.702, 5.782, 17.498], [0.486, 7.439, 13.163], [9.37, 9.635, 12.844], [3.745, 6.271, 15.083], [1.269, 5.372, 12.923], [10.174, 2.412, 14.052], [5.499, 3.4, 19.636], [9.649, -0.021, 17.556], [9.834, 4.165, 14.881], [6.415, 1.54, 13.742], [9.3, 4.908, 16.604], [7.382, 0.146, 11.334], [2.416, 10.054, 15.655], [3.559, 5.854, 13.12], [4.643, 10.054, 18.039], [3.644, 1.566, 16.004], [0.327, 8.897, 18.192], [7.69, 8.455, 15.966], [4.234, 4.917, 19.046], [1.651, 3.388, 17.622], [6.367, 3.408, 17.859]]}, "run_times": ["melt and quench of 2 cells with the learned potential PET-MAD, 64 runs (164 atoms): 2,116 to 5,305 s each on 4 vCPUs (AMD EPYC, Intel Xeon).", "r²SCAN relaxation, 128 runs (164 atoms): 418 to 20,547 s each on 16 vCPUs (AMD EPYC, Intel Xeon).", "HSE06 single point, 4 runs (164 atoms): 503 to 865 s each on 16 vCPUs (AMD EPYC, Intel Xeon)."]}